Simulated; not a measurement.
{"material": "amorphous Be₀.₆Hf₀.₄O₁.₄ on GaN", "family": "amorphous insulators on GaN and silicon carbide", "design": {"channel": "GaN", "host": "Be", "guest": "Hf", "share": 0.4, "nitrogen": 0}, "what": "one cell of amorphous Be₀.₆Hf₀.₄O₁.₄", "formula": "Be30Hf20O70", "method": "Quenched from the melt with the learned potential PET-MAD, which also gave the vibrations, and relaxed with its cell in r²SCAN (our DFT code). The gap with vibrations is from one snapshot, so its difference from the gap at rest is noisy. A gap is at Γ. It passes over one filled level for every 20 anions, and up to as many empty ones that are spread over fewer than ten atoms. The optical permittivity is from r²SCAN in VASP.", "check_against_measurements": {"summary": "Barriers for holes were compared with 18 photoemission values from three groups, mostly of simple oxides on GaN. A change of insulator within one group's values was 0.63 eV off, against 1.03 eV for predicting no change, but among the metal oxides alone it was hardly better than predicting no change. Barriers for electrons failed the same check (1.6 eV off, no better than no change), and oxynitrides, the interface's own dipole and the other properties are unchecked.", "properties": {"barrier for holes": {"bar": "missed, with an error in a change of 0.63 eV, where 0.5 was allowed and predicting no change gives 1.03", "least_change_taken_as_resolved": "0.65 eV"}}, "failed": {"barrier for electrons": "an error in a change of 1.63 eV, against a bar of 0.50 and 1.60 for predicting no change"}}, "known_limit": "Against 12 measured cases on GaN and SiC, ten of this method's conduction edges were within about 0.8 eV, as often high as low. MgO's was about 3 eV too low, and that of an oxide of Al and Ti 1.5 eV too high. So a change in the barrier for electrons between insulators was no better than predicting none.", "caveats": ["By our own rule, a cell is partly crystallised if its cations' strongest Bragg peak is over half a perfect crystal's. Glassy ones have 0.15 to 0.4 of it, and some lie between.", "The hybrid's gaps of these glasses can miss those of real films by about 2 eV either way. Silica's is 9.9 eV against a measured 8.9 (Afanas'ev and Stesmans, 2000), and MgO's barriers on GaN are 2.3 eV for holes and 0.1 for electrons, against a measured 1.2 and 2.8 (Supardan and colleagues, 2019)."], "quench_ps": 13.8, "partly_crystallised": false, "density_g_cm3": 6.255, "optical_permittivity_zz": 3.439, "gap_ev": {"r2scan": 4.958, "hse06": 6.046, "dielectric_dependent_pbe0": 7.188, "dielectric_dependent_pbe0_with_vibrations": 7.024}, "cations": {"Be": {"anions_around": 3.5, "median_bond_angstrom": 1.608}, "Hf": {"anions_around": 6.1, "median_bond_angstrom": 2.086}}, "largest_force_left_ev_angstrom": 0.047, "structure_from_learned_potential": {"lattice_angstrom": [[10.949, 0.0, 0.0], [0.0, 10.949, 0.0], [0.0, 0.0, 10.949]], "sites_fractional": [["O", 0.2538, 0.7547, 0.3669], ["O", 0.7216, 0.2564, 0.0571], ["Hf", 0.5945, 0.8985, 0.4414], ["O", 0.3672, 0.2849, 0.0879], ["O", 0.1258, 0.0508, 0.1533], ["Be", 0.1338, 0.4632, 0.8122], ["Be", 0.9627, 0.5582, 0.5511], ["O", 0.0569, 0.8877, 0.3633], ["O", 0.7349, 0.3779, 0.7106], ["Hf", 0.8656, 0.2076, 0.1456], ["O", 0.6548, 0.0986, 0.8874], ["O", 0.4435, 0.9815, 0.5455], ["Be", 0.9829, 0.091, 0.8622], ["O", 0.1631, 0.2224, 0.97], ["Be", 0.9068, 0.9597, 0.6666], ["O", 0.0865, 0.2186, 0.4653], ["Be", 0.9418, 0.7003, 0.1944], ["O", 0.0554, 0.6592, 0.2837], ["O", 0.4828, 0.7413, 0.4382], ["Be", 0.2111, 0.9734, 0.874], ["Be", 0.7376, 0.0077, 0.8208], ["Hf", 0.8883, 0.8292, 0.4423], ["Be", 0.7393, 0.6324, 0.2633], ["Be", 0.0362, 0.8391, 0.0155], ["Be", 0.8276, 0.777, 0.7615], ["O", 0.451, 0.4681, 0.4172], ["O", 0.8656, 0.0548, 0.7668], ["O", 0.696, 0.5499, 0.3682], ["Be", 0.2902, 0.2697, 0.9703], ["O", 0.7758, 0.045, 0.1094], ["Hf", 0.7983, 0.1254, 0.4253], ["O", 0.7281, 0.8685, 0.7943], ["O", 0.4212, 0.4992, 0.9617], ["Hf", 0.1043, 0.7397, 0.7385], ["O", 0.576, 0.4266, 0.1316], ["Be", 0.4665, 0.3797, 0.0424], ["Hf", 0.1003, 0.066, 0.3326], ["O", 0.3316, 0.3085, 0.8403], ["O", 0.69, 0.6695, 0.1398], ["O", 0.5904, 0.6727, 0.882], ["Be", 0.583, 0.2082, 0.8368], ["Be", 0.8217, 0.3612, 0.6058], ["Hf", 0.4835, 0.594, 0.5646], ["Be", 0.4429, 0.4074, 0.8423], ["O", 0.1669, 0.8184, 0.0881], ["Hf", 0.6031, 0.39, 0.3349], ["O", 0.7469, 0.4805, 0.9524], ["O", 0.2137, 0.8081, 0.6025], ["O", 0.9298, 0.5668, 0.1324], ["O", 0.9312, 0.4238, 0.5394], ["Be", 0.664, 0.3729, 0.0121], ["O", 0.2402, 0.8268, 0.8386], ["Hf", 0.2236, 0.2227, 0.718], ["Be", 0.6012, 0.3441, 0.6574], ["Hf", 0.6741, 0.5417, 0.7855], ["O", 0.9572, 0.1735, 0.984], ["O", 0.2635, 0.043, 0.7497], ["O", 0.9357, 0.1215, 0.2975], ["O", 0.6136, 0.3227, 0.5122], ["O", 0.496, 0.2192, 0.3356], ["Be", 0.6146, 0.8173, 0.8699], ["Be", 0.2186, 0.2674, 0.4264], ["O", 0.4399, 0.6116, 0.214], ["Hf", 0.9153, 0.5624, 0.954], ["O", 0.6629, 0.5918, 0.6049], ["O", 0.2054, 0.4104, 0.3563], ["O", 0.0281, 0.4274, 0.9042], ["O", 0.0738, 0.6039, 0.6194], ["O", 0.2938, 0.0076, 0.9881], ["O", 0.8828, 0.6541, 0.5003], ["Hf", 0.3957, 0.1473, 0.2051], ["O", 0.4884, 0.9031, 0.8347], ["O", 0.506, 0.4593, 0.714], ["O", 0.3114, 0.2426, 0.5529], ["Be", 0.3122, 0.4815, 0.4147], ["Be", 0.1864, 0.5187, 0.6212], ["O", 0.1602, 0.3986, 0.6878], ["O", 0.6347, 0.8633, 0.013], ["Be", 0.2518, 0.7163, 0.5026], ["O", 0.9446, 0.8288, 0.6938], ["O", 0.5399, 0.2146, 0.7004], ["O", 0.77, 0.9521, 0.3448], ["O", 0.5337, 0.09, 0.0949], ["Hf", 0.4645, 0.9394, 0.0126], ["Be", 0.92, 0.163, 0.6902], ["Be", 0.1264, 0.7724, 0.3157], ["O", 0.5692, 0.8715, 0.261], ["Hf", 0.5378, 0.6127, 0.0586], ["Be", 0.2286, 0.9506, 0.1095], ["Be", 0.9891, 0.2974, 0.5213], ["Be", 0.7404, 0.6359, 0.4947], ["O", 0.4044, 0.76, 0.0478], ["O", 0.3497, 0.9544, 0.2], ["O", 0.068, 0.9847, 0.9217], ["Hf", 0.0924, 0.4869, 0.2169], ["Be", 0.0438, 0.3011, 0.9914], ["O", 0.4326, 0.7212, 0.6749], ["O", 0.7549, 0.2682, 0.3099], ["Be", 0.6686, 0.12, 0.034], ["O", 0.9052, 0.9972, 0.5335], ["O", 0.0438, 0.1768, 0.7476], ["O", 0.0109, 0.3361, 0.1396], ["O", 0.0394, 0.7149, 0.9234], ["O", 0.2839, 0.5728, 0.5289], ["Be", 0.0942, 0.1026, 0.0207], ["Hf", 0.4865, 0.1747, 0.5299], ["O", 0.202, 0.5885, 0.8172], ["O", 0.8354, 0.6405, 0.7979], ["O", 0.8675, 0.225, 0.575], ["Hf", 0.4066, 0.7738, 0.2675], ["O", 0.5541, 0.3281, 0.9156], ["O", 0.6425, 0.0721, 0.498], ["Hf", 0.3678, 0.8884, 0.6936], ["Hf", 0.2422, 0.6818, 0.9809], ["Hf", 0.7486, 0.8684, 0.1584], ["O", 0.8319, 0.7389, 0.2877], ["O", 0.1943, 0.5445, 0.0887], ["O", 0.7167, 0.794, 0.5138], ["O", 0.9208, 0.8175, 0.0995], ["O", 0.2592, 0.16, 0.3328]]}, "structure_after_r2scan": {"lattice_angstrom": [[11.266, -0.065, 0.116], [-0.065, 10.811, 0.07], [0.116, 0.07, 10.813]], "sites_fractional": [["O", 0.2493, 0.7522, 0.3624], ["O", 0.7239, 0.2571, 0.0574], ["Hf", 0.5942, 0.8983, 0.4385], ["O", 0.366, 0.2836, 0.087], ["O", 0.1309, 0.0538, 0.1518], ["Be", 0.1294, 0.4649, 0.8134], ["Be", 0.9626, 0.5634, 0.5522], ["O", 0.0549, 0.8896, 0.3665], ["O", 0.7337, 0.3764, 0.7046], ["Hf", 0.8638, 0.2069, 0.1444], ["O", 0.6567, 0.0978, 0.8877], ["O", 0.4448, 0.9809, 0.5447], ["Be", 0.9882, 0.0902, 0.8619], ["O", 0.1637, 0.2289, 0.9651], ["Be", 0.9026, 0.9576, 0.6714], ["O", 0.0876, 0.2211, 0.4636], ["Be", 0.9401, 0.7003, 0.1945], ["O", 0.0495, 0.6609, 0.2862], ["O", 0.4762, 0.7446, 0.4422], ["Be", 0.2149, 0.9746, 0.8737], ["Be", 0.7421, 0.0089, 0.8244], ["Hf", 0.8839, 0.8294, 0.4384], ["Be", 0.7394, 0.6283, 0.2603], ["Be", 0.0374, 0.8409, 0.0155], ["Be", 0.8321, 0.7763, 0.764], ["O", 0.4508, 0.4657, 0.4189], ["O", 0.8695, 0.056, 0.773], ["O", 0.6954, 0.5485, 0.3702], ["Be", 0.2909, 0.2709, 0.9696], ["O", 0.7744, 0.0435, 0.1046], ["Hf", 0.7954, 0.1252, 0.4263], ["O", 0.7329, 0.8687, 0.7929], ["O", 0.4262, 0.4978, 0.9626], ["Hf", 0.1066, 0.7424, 0.738], ["O", 0.5737, 0.4241, 0.1325], ["Be", 0.4679, 0.3776, 0.0431], ["Hf", 0.0974, 0.0704, 0.3313], ["O", 0.3369, 0.3077, 0.838], ["O", 0.6896, 0.6653, 0.1368], ["O", 0.5916, 0.6724, 0.8781], ["Be", 0.5848, 0.2064, 0.8374], ["Be", 0.8263, 0.3611, 0.6045], ["Hf", 0.4811, 0.5907, 0.5695], ["Be", 0.4468, 0.4045, 0.8427], ["O", 0.165, 0.82, 0.0897], ["Hf", 0.6014, 0.3891, 0.3338], ["O", 0.7478, 0.4785, 0.9533], ["O", 0.2197, 0.8091, 0.6014], ["O", 0.9286, 0.5654, 0.1349], ["O", 0.935, 0.4266, 0.5372], ["Be", 0.6629, 0.3721, 0.0137], ["O", 0.24, 0.8275, 0.8398], ["Hf", 0.2249, 0.2241, 0.7203], ["Be", 0.6026, 0.3421, 0.6556], ["Hf", 0.676, 0.5394, 0.786], ["O", 0.9628, 0.1727, 0.9854], ["O", 0.2659, 0.0432, 0.7471], ["O", 0.9351, 0.123, 0.2982], ["O", 0.6106, 0.3219, 0.511], ["O", 0.4934, 0.2175, 0.3363], ["Be", 0.6157, 0.8181, 0.8663], ["Be", 0.2204, 0.2665, 0.4274], ["O", 0.442, 0.6124, 0.2177], ["Hf", 0.9122, 0.5622, 0.9554], ["O", 0.6564, 0.5968, 0.6068], ["O", 0.2084, 0.4125, 0.3566], ["O", 0.0241, 0.4291, 0.9055], ["O", 0.0753, 0.6077, 0.614], ["O", 0.2988, 0.0089, 0.9852], ["O", 0.8766, 0.6568, 0.51], ["Hf", 0.395, 0.1463, 0.2067], ["O", 0.4923, 0.9036, 0.8299], ["O", 0.5098, 0.4554, 0.7148], ["O", 0.3114, 0.2424, 0.5526], ["Be", 0.3157, 0.4811, 0.4137], ["Be", 0.1829, 0.519, 0.6155], ["O", 0.1581, 0.3996, 0.689], ["O", 0.63, 0.8609, 0.0119], ["Be", 0.2529, 0.7154, 0.5005], ["O", 0.9497, 0.8303, 0.7015], ["O", 0.5405, 0.2113, 0.7022], ["O", 0.7684, 0.9529, 0.3402], ["O", 0.534, 0.0919, 0.0953], ["Hf", 0.4668, 0.9416, 0.0093], ["Be", 0.9252, 0.1628, 0.6906], ["Be", 0.1239, 0.7738, 0.3161], ["O", 0.5684, 0.871, 0.2576], ["Hf", 0.5359, 0.6156, 0.058], ["Be", 0.2315, 0.9523, 0.1083], ["Be", 0.9915, 0.2989, 0.5197], ["Be", 0.7366, 0.6377, 0.4959], ["O", 0.401, 0.7599, 0.0472], ["O", 0.3496, 0.9541, 0.1989], ["O", 0.0742, 0.9863, 0.9222], ["Hf", 0.0897, 0.4864, 0.2224], ["Be", 0.045, 0.3035, 0.9931], ["O", 0.4252, 0.7139, 0.6826], ["O", 0.753, 0.2677, 0.309], ["Be", 0.6689, 0.1205, 0.0357], ["O", 0.8933, 0.9933, 0.5364], ["O", 0.047, 0.1737, 0.7436], ["O", 0.0112, 0.3357, 0.1424], ["O", 0.0383, 0.7152, 0.9245], ["O", 0.2851, 0.572, 0.5285], ["Be", 0.0965, 0.1053, 0.0198], ["Hf", 0.4849, 0.1731, 0.5319], ["O", 0.1976, 0.5901, 0.8189], ["O", 0.8348, 0.6383, 0.7968], ["O", 0.8718, 0.2247, 0.5749], ["Hf", 0.4058, 0.7752, 0.2702], ["O", 0.5567, 0.3264, 0.9169], ["O", 0.6395, 0.0733, 0.4942], ["Hf", 0.3694, 0.8856, 0.6942], ["Hf", 0.2407, 0.6843, 0.9821], ["Hf", 0.7471, 0.8653, 0.1552], ["O", 0.8292, 0.7356, 0.2858], ["O", 0.1924, 0.5444, 0.0936], ["O", 0.7123, 0.792, 0.5065], ["O", 0.9199, 0.8202, 0.0975], ["O", 0.2578, 0.1582, 0.3332]]}, "run_times": ["r²SCAN and HSE06 on the channel's crystal in our DFT code (4 atoms): 11 s on 16 vCPUs (Intel Xeon).", "melt, quench and vibrations of the glass with PET-MAD, 6 runs (120 atoms): 1,316 to 4,186 s each on 4 vCPUs (AMD EPYC, Intel Xeon).", "r²SCAN relaxation of the glass in our DFT code, 6 runs (120 atoms): 196 to 1,055 s each on 16 vCPUs (AMD EPYC, Intel Xeon).", "levels of the glass in our DFT code, once with HSE06 and twice with dielectric-dependent PBE0, 6 runs (120 atoms): 458 to 954 s each on 16 vCPUs (AMD EPYC, Intel Xeon).", "melt and quench of the insulator on the channel with PET-MAD, 10 runs (304 atoms): 1,325 to 2,072 s each on 16 vCPUs (AMD EPYC, Intel Xeon).", "r²SCAN relaxation of the stack in our DFT code, 10 runs (394 atoms): 424 to 914 s each on 16 vCPUs (AMD EPYC, Intel Xeon)."]}